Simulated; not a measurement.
{"formula": "CuPdScO4", "space_group": "Imma", "property": "effective masses", "method": {"name": "r²SCAN without spin–orbit coupling or phonons, as the bare bands' conductivity masses, averaged over each edge's carriers at 300 K", "program": "The DFT code and BoltzTraP2 26.3.1"}, "notes": ["A carrier's mass is the harmonic mean over directions.", "The distance to the next band is the least at one k-point, among the states within 0.1 eV of the edge.", "Coordinates of k are in the reciprocal axes of the conventional cell.", "The remaining notes are on the crystal's structure and ground state.", "r²SCAN binds monovalent Cu in oxides too weakly against divalent Cu and the metal, by about 0.1 eV for each Cu atom in our test against measurement. So it makes Cu₂O unstable against CuO and Cu, though the real one is stable.", "r²SCAN puts Cu's and Ag's filled d levels too high, so such a compound's gap is typically 0.8 to 1.5 eV too narrow, and can close."], "caution": "Some of these results are doubtful; see the notes after them.", "structure": {"cell": {"a": 6.102, "b": 6.202, "c": 8.495}, "sites": [["Cu", "4e", 0, 0.25, 0.6237], ["Pd", "4c", 0.25, 0.25, 0.25], ["Sc", "4a", 0, 0, 0], ["O", "8h", 0, 0.0233, 0.2503], ["O", "8i", 0.229, 0.25, 0.0083]], "relaxed_in": "r²SCAN", "starting_structure": "a calculated one from the Alexandria database"}, "values": {"electron_mass_mₑ": 0.95, "electron_masses_by_direction_mₑ": {"along b": 0.71, "along a": 1.1, "along c": 1.2}, "electron_density_of_states_mass_mₑ": 2.3, "effective_density_of_conduction_states_at_300_K_per_cm3": 8.7e+19, "conduction_bottom_at": "near k = (0.41, 0.46, 0)", "distance_to_the_next_conduction_band_eV": 0.0, "hole_mass_mₑ": 6.9, "hole_masses_by_direction_mₑ": {"along c": 4.7, "along b": 8.8, "along a": 9.3}, "hole_density_of_states_mass_mₑ": 9.3, "effective_density_of_valence_states_at_300_K_per_cm3": 7.1e+20, "valence_top_at": "Γ", "distance_to_the_next_valence_band_eV": 0.0}, "ground_state": {"method": "r²SCAN", "program": "dft", "energy_above_hull_meV_per_atom": 123, "magnetic_order": "none"}, "notes_on_the_results": {"notes": ["The gap of these bands, 0.25 eV, is well under HSE06's with spin–orbit coupling, 0.79, so their edges may be other states than the real ones, or have other shapes."], "on_the_method": {"known_error": "We have no test on bands as narrow as its holes', whose masses depend strongly on the functional, and whose real carriers often hop as small polarons."}}, "run_times": {"this_property": ["r²SCAN single point with band energies, 2 runs (14 atoms, 5×5×5 k-mesh): 8 s (bands at 1 k-point) and 17 s (bands at 64 k-points) on 4 vCPUs (Intel Xeon).", "r²SCAN single point with band energies, 5 runs (14 atoms, 5×5×5 k-mesh): from 11 s (bands at 248 k-points) to 25 s (bands at 320 k-points) on 16 vCPUs (Intel Xeon), summing to 85 s.", "BoltzTraP2, band interpolation and Boltzmann transport (14 atoms, 7 bands, 643 irreducible k-points): 29 s on 4 vCPUs (Intel Xeon).", "Together these used 26 vCPU-minutes."]}}